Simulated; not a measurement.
{"formula": "Hf4InC2Bi", "space_group": "P-6m2", "property": "orbital make-up of the electronic states", "method": {"name": "r²SCAN, with Löwdin's projections of the states", "program": "our DFT code", "known_error": "In our tests on 61 crystals, our DFT code and VASP agreed within 0.05 eV on a centre and 1 point on a share nine times in ten, but another choice of orbitals often changes a share by 10 to 60% of itself, and typically moves a centre by 0.1 eV, or by 0.3 for an early metal's d and 0.7 for a metal's p."}, "notes": ["Our DFT code projects the states on free atoms' orbitals, made orthogonal by Löwdin's method, and our own script averages over energy, so counts and shares are approximate.", "A shell's centre is the mean energy of the middle 80% of its filled states, over all its element's atoms, and its marks are the means around their 10% and 90% points. Its count includes its share of the bonds, so a formally empty shell has one too.", "Energies are from the Fermi level, and states are counted down to −17 eV. A shell may have gaps between its marks, so its centre is a mean and needn't be a level. Weight in a distant band can pull a mark far out, and the centre too.", "Densities of states are of both spins, and are converged to about 5%, except beside narrow peaks and in dips. Those at the Fermi level are averaged over about 0.1 eV, so beside a steep edge they take in its tail.", "The rest of the states lies in shells that aren't named, such as most elements' outer s, or in no orbital, as between the atoms. Most metals' empty p shells aren't projected on, so their neighbours' counts and shares take in part of that weight.", "These states are calculated without spin–orbit coupling, which would split Bi 6p, Hf 5d and In 5p."], "structure": {"cell": {"a": 3.371, "c": 14.504}, "sites": [["Hf", "2g", 0, 0, 0.3344], ["Hf", "2h", "1/3", "2/3", 0.1693], ["In", "1a", 0, 0, 0], ["C", "2i", "2/3", "1/3", 0.2523], ["Bi", "1d", "1/3", "2/3", 0.5]], "relaxed_in": "r²SCAN", "starting_structure": "a calculated one from the Open Quantum Materials Database"}, "values": {"filled_shells": {"Hf 5d": {"electrons_per_atom": 3.0, "centre_eV": null, "lower_mark_eV": null, "upper_mark_eV": -0.7}, "In 5s": {"electrons_per_atom": 1.2, "centre_eV": -5.54, "lower_mark_eV": -8.1, "upper_mark_eV": -2.6}, "In 5p": {"electrons_per_atom": 2.2, "centre_eV": -2.62, "lower_mark_eV": -6.7, "upper_mark_eV": -1.0}, "C 2p": {"electrons_per_atom": 3.3, "centre_eV": -3.93, "lower_mark_eV": -5.6, "upper_mark_eV": -2.9}, "Bi 6s": {"electrons_per_atom": 1.7, "centre_eV": -11.93, "lower_mark_eV": -13.8, "upper_mark_eV": -7.2}, "Bi 6p": {"electrons_per_atom": 3.4, "centre_eV": -3.94, "lower_mark_eV": null, "upper_mark_eV": -1.2}}, "states_at_the_fermi_level_per_eV_per_atom": 0.24, "mean_states_per_eV_per_atom_in_ranges_from_the_fermi_level": {"−1.5 to 0 eV": 0.38, "−0.3 to 0 eV": 0.28, "0 to 0.3 eV": 0.33, "0 to 1.5 eV": 0.46}, "shares_at_the_fermi_level_percent": {"Hf 5d": 66, "Bi 6p": 20, "In 5p": 4, "C 2p": 4, "In 5s": 1, "Bi 6s": 1, "the rest": 4}, "states_at_the_fermi_level_per_eV_per_atom_of_its_element": {"Hf 5d": 0.32, "In 5s": 0.022, "In 5p": 0.079, "C 2p": 0.035, "Bi 6s": 0.017, "Bi 6p": 0.38}}, "ground_state": {"method": "r²SCAN", "program": "our DFT code", "energy_above_hull_meV_per_atom": 34, "magnetic_order": "none"}, "notes_on_the_results": {"notes": ["Part of Hf 5d lies far down, among the s bands, which pull its lower mark down to −8.7 eV, and can pull its centre too, which comes out at −3.14 eV, so neither is given as a value.", "Part of Bi 6p lies far down, among the s bands, which pull its lower mark down to −7.2 eV, so that isn't given as a value.", "Within 1.5 eV of the Fermi level the density of states, per eV and atom and averaged over about 0.1 eV, is highest (0.56) at −1.30 eV. It stays above half of that from −2.18 to −0.12 eV, which reaches beyond those 1.5 eV. Within 1.5 eV of the Fermi level it is lowest (0.24) at the Fermi level."]}, "run_times": {"this_property": ["Our DFT code, r²SCAN single point with density of states (8 atoms, 432 k-points, 2,420-point k-mesh for the density of states): 81 s on 4 vCPUs (AMD EPYC)."]}}